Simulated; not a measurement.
{"formula": "LaScNi2Sn2", "space_group": "P-3m1", "property": "Mössbauer parameters", "of": {"nucleus": "119Sn"}, "method": {"name": "r²SCAN", "program": "dft", "known_error": "In our tests its isomer shifts missed 27 measured ones by 0.12 mm/s on average, and its splittings were typically a quarter off, and too large for tin(II)."}, "notes": ["The parameters are for atoms at rest. Velocities are for the γ ray of 23.87 keV. The splitting has the sign of eQVzz, for the excited level's tabulated quadrupole moment Q of −132 mb (Stone, IAEA, INDC(NDS)-0833, 2021).", "The isomer shift is against CaSnO₃ or SnO₂, from the density at the nucleus by a straight line that is fitted to the measured shifts of 27 sites. How well it ranks similar crystals hasn't been tested.", "Spin–orbit coupling is left out, which can move the gradients at and beside Sn. In our tests it moved some heavy elements' by next to nothing, and Bi's in Bi₂Se₃ by over half."], "structure": {"cell": {"a": 4.443, "c": 7.35}, "sites": [["La", "1a", 0, 0, 0], ["Sc", "1b", 0, 0, 0.5], ["Ni", "2d", "1/3", "2/3", 0.3324], ["Sn", "2d", "1/3", "2/3", 0.7101]], "relaxed_in": "r²SCAN", "starting_structure": "a guess, made by putting other elements into another crystal's structure, and relaxing or resizing it with learned potentials"}, "values": {"sites": {"Sn": {"isomer_shift_mm_per_s": 1.68, "quadrupole_splitting_mm_per_s": -0.85, "Vzz_1e21_V_per_m2": 10.2, "asymmetry": 0, "Vzz_axis": "along c (towards a neighbouring Ni)"}}}, "ground_state": {"method": "r²SCAN", "program": "dft", "energy_above_hull_meV_per_atom": 0, "magnetic_order": "none"}, "notes_on_the_results": {"notes": ["By Löwdin's projections, Sn's valence shell holds 1.40 s and 3.34 p electrons, of which the p orbital along the axis of Vzz holds 1.07 electrons, and the two across it 1.13 each on average. These counts move charge from anions to cations, so they compare only between sites with like neighbours, and to about 0.03 electron. In our tests an imbalance of under 0.2 electron followed the gradient poorly. In a few test crystals an s electron was worth about +3.6 mm/s of shift, and a p electron −0.4."]}, "run_times": {"this_property": ["r²SCAN single point with electric field gradients (6 atoms, 3,600 k-points): 18 s on 16 vCPUs (AMD EPYC).", "r²SCAN single point with electric field gradients (6 atoms, 1,764 k-points): 27 s on 4 vCPUs (AMD EPYC).", "r²SCAN single point (6 atoms, 847 k-points): 21 s on 4 vCPUs (AMD EPYC).", "Together these used 8.0 vCPU-minutes."]}}